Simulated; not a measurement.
{"fragment": "Ni(acac)2", "formula": "NiC10H14O4", "covered_by": "C2H5*, 8 in the cell, or 4.9 a nm²", "abbreviations": {"acac": "acetylacetonate, C5H7O2"}, "face": "NiAl(110)", "about": "Part of a network of reactions for the thermal atomic layer deposition of NiAl on itself. The slab was cut from the crystal at rev-vdW-DF2's lattice (a = 2.881 Å), and is 6.2 Å thick, with its lowest 50% of atoms held and Al and Ni outermost. In rev-vdW-DF2 it had the lowest surface energy of 8 endings of 5 low-index faces that aren't polar, each in its smallest cell, at chemical potentials midway between those of the film's equilibria with its two neighbouring solids. In rev-vdW-DF2's tests of this slab with Cl, CO and an adatom, a finer k-mesh than the energies' moved an energy of adsorption by up to 0.02 eV (1.2%), a wider cell (where the site was the same) by 0.01 eV (1.1%), and more held layers by 0.04 eV (2.9%), where the percentages are of those energies' mean size.", "method": "Plane-wave PAW DFT in our DFT code. rev-vdW-DF2 made the structures and vibrations, from starts that learned potentials proposed, and r²SCAN+rVV10, optB88-vdW and RPBE are single points on those structures. optB88-vdW is close kin to rev-vdW-DF2, so their agreement shows little. RPBE has no dispersion, so it binds large fragments too weakly, to the slab and to each other. A star marks what is adsorbed. Energies are electronic, with no zero-point energy unless they say so. PET-MAD ran with D3 dispersion. The slab is Al56Ni56, with its lowest 56 atoms held, in a cell of 1.64 nm² by 27.5 Å, with a dipole correction. Its k-mesh is 2×2 shifted for structures and 3×3 for energies, which are extrapolated from a Gaussian smearing of 0.2 eV. Each energy had a search for lower electronic states. rev-vdW-DF2's also tested for a magnet, and the other methods have spin only where it found one. In a bond or a structure the slab's atoms are marked (s) and the layer's (l), and z is from the slab's highest atom under the layer alone. Atoms count as bonded within 1.22 times the sum of their covalent radii plus 0.1 Å, and hollows of different stacking aren't told apart. Wavenumbers are with the slab held still, so by the reduced mass the stretch of a bond to one of its atoms is too low, by up to about half where that atom is much the lighter. The layer is held still too, so the stretch of a heavy atom's bond to one of its light atoms can be several times too low. The layer's copies are spectators, and whatever the equation names is added to them. Every structure has that same count, which stay whole on the slab but are arranged anew, and its energy is taken against the layer alone, as its own search arranged it, which needn't be the lowest way. What is added can squeeze the spectators into the rest of a small cell, which can cost more than on a wide face at this coverage. Only a metal atom that is added, bare or in a complex, may bond to spectators, and not if one of its ligands is their like. Any other bond to one counts as another species, and so as another step. Whether such a layer would form, or last at a process's temperature, isn't tested here.", "the_layer_alone_in_rev-vdW-DF2": {"copies_by_their_bonds": {"C to 1 Al": 5, "C to 1 Al and 1 Ni": 2, "C to 1 Ni": 1}}, "known_errors": ["Against 9 binding energies of H, O and small molecules on Ru, Rh and Ir, derived from measurements, the mean absolute error was 0.33 eV (29% of the mean size) in rev-vdW-DF2, 0.49 (43%) in r²SCAN+rVV10, 0.33 (29%) in optB88-vdW and 0.29 (25%) in RPBE. In rev-vdW-DF2, all of them were too strong. RPBE's error is mostly that of NH₃ and two alkanes, which it binds too weakly or not at all. In rev-vdW-DF2, 7 differences between them of over 0.2 eV (0.61 on average) were 25% off, and 100% had the right sign. So rev-vdW-DF2 missed our pass mark (0.2 eV and 25%, with differences under 50% off and 85% right in sign). Trends between faces are barely tested. No measured case had a halogen, a precursor or a large ligand, or was on Mo or a compound.", "In all 26 whole reactions that were checked against tabulated enthalpies (of metal halides, carbonyls and RuO₄), all four methods put the way from the gaseous precursor to the film too far uphill, by a mean 1.6 to 1.9 eV a molecule (47% to 57% of the mean size). Their spread doesn't show this error, and how it's shared among the steps is unknown.", "That check is of clean faces. Among spectators only two values were checked, water's binding among O on Ru and CO's barrier to burning among O on Rh (with 0.44 of a layer, against the measured 0.5), and the mean absolute error was 0.18 eV (20% of the mean size) in rev-vdW-DF2, 0.33 (37%) in r²SCAN+rVV10, 0.18 (21%) in optB88-vdW and 0.27 (30%) in RPBE. These are too few for a pass.", "A lower arrangement may exist. A fragment that is no step's reactant has seldom had such a start.", "Of 161 random states and tops on covered faces, a search twice as long from another seed found one lower by over 0.1 eV for 29 (18%), by 1.12 eV at most, and only a higher one for 25. It found one for 1 of the 2 that had none.", "In 14 random cases with no spin in the narrower cells, VASP's r²SCAN+rVV10 gave the saddles' heights over their two ends within 0.008 eV of this program's on average (1.0% of their mean size), and 0.04 eV at worst."], "search": "The learned potential PET-MAD relaxed 56 starts, and then 32 changes to the lowest. The starts brought the free molecule down onto the layer or into a hole in it, or took its poses from the clean face, so a lower form may lie behind a barrier. Some were set aside, as it broke up (3 starts). Another learned potential relaxed the lowest again. DFT relaxed 4 of the proposed structures.", "reaction": "Ni(acac)2(g) → Ni(acac)2*", "its_energy_eV": {"covered": {"rev-vdW-DF2": -0.75, "r²SCAN+rVV10": -0.81, "optB88-vdW": -1.05, "RPBE": 0.38, "range": "1.43 eV, 191% of their mean size (0.30 eV without RPBE)", "signs": "differ, but only by RPBE's"}, "clean": {"rev-vdW-DF2": -1.77, "r²SCAN+rVV10": -2.35, "optB88-vdW": -2.03, "RPBE": 0.06}}, "rise_from_the_clean_face_eV": {"rev-vdW-DF2": 1.02, "r²SCAN+rVV10": 1.53, "optB88-vdW": 0.98, "RPBE": 0.32, "range": "1.21 eV, 126% of their mean size (0.55 eV without RPBE)", "signs": "agree"}, "entrance": "PET-MAD pressed the molecule through the layer onto the slab and lifted it off in several ways, and DFT relaxed only the highest point of the lowest one or two, with the height of its centre held and springs that keep its bonds from stretching far, which can raise it. A point whose layer then moved by over 0.8 Å is passed over, so the easiest way in may be lower. It lay 5.4 Å from the slab, and at -0.10 eV against the free molecule in rev-vdW-DF2. So no clear barrier over the gas was seen, but the potential may hide one further in. The layer moved by up to 0.7 Å in that relaxation, so a point further in may lie higher.", "in_rev-vdW-DF2": {"bonded": "it lies clear of the slab", "bonded_on_the_clean_face": "Ni to 2 Al and 2 Ni; O to 1 Al (×2)", "bonds_to_the_slab_Å": "none, and the nearest contact is 3.91 Å", "own_bonds_Å": {"C2–C6": 1.5, "Ni1–O7": 1.84, "C6–O7": 1.28, "C6–C8": 1.4, "C8–C10": 1.4, "C10–C11": 1.51, "Ni1–O15": 1.84, "C10–O15": 1.28, "C16–C20": 1.5, "Ni1–O21": 1.84, "C20–O21": 1.28, "C20–C22": 1.4, "C22–C24": 1.4, "C24–C25": 1.51, "Ni1–O29": 1.84, "C24–O29": 1.28}, "bader_charge_e": 0.0, "bader_charges_e": {"Ni1": 1.04, "C2": 0.02, "C6": 0.73, "O7": -1.07, "C8": -0.05, "C10": 0.74, "C11": 0.02, "O15": -1.07, "C16": 0.02, "C20": 0.74, "O21": -1.07, "C22": -0.05, "C24": 0.73, "C25": 0.02, "O29": -1.07}, "work_function_eV": {"the_layer_alone": 4.01, "with_it": 4.0}, "wavenumbers_cm-1": "15 25 30 43 48 52 67 71 82 87 108 115 117 143 156 169 175 205 216 259 261 274 316 347 373 411 451 460 473 538 540 601 650 658 682 688 693 763 771 931 937 942 943 1002 1003 1006 1007 1013 1016 1017 1023 1170 1175 1275 1278 1343 1344 1345 1347 1394 1395 1411 1415 1419 1420 1424 1426 1444 1446 1508 1513 1528 1545 2929 2945 2948 2950 3002 3006 3006 3007 3045 3047 3047 3048 3112 3124", "to_the_nearest_spectators_Å": ["H23–H(l) 2.40", "H3–H(l) 2.41", "O7–H(l) 2.43"], "structure_Å": "Ni1 0.00 0.00 5.66; C2 4.07 -0.66 5.41; H3 4.15 -0.98 4.36; H4 4.06 -1.57 6.03; H5 4.96 -0.06 5.65; C6 2.79 0.11 5.60; O7 1.73 -0.60 5.48; C8 2.81 1.48 5.88; H9 3.77 1.99 5.94; C10 1.64 2.23 6.05; C11 1.71 3.71 6.32; H12 1.30 3.92 7.32; H13 2.73 4.09 6.26; H14 1.07 4.24 5.60; O15 0.45 1.75 6.00; C16 -1.71 -3.60 4.57; H17 -1.62 -3.57 3.47; H18 -2.67 -4.08 4.81; H19 -0.88 -4.20 4.95; C20 -1.64 -2.19 5.10; O21 -0.45 -1.73 5.22; C22 -2.80 -1.48 5.38; H23 -3.76 -1.98 5.27; C24 -2.79 -0.13 5.75; C25 -4.08 0.62 5.96; H26 -4.22 1.34 5.14; H27 -4.03 1.19 6.90; H28 -4.95 -0.05 5.98; O29 -1.73 0.58 5.90; H(l) -5.33 -1.45 3.54; H(l) 5.51 -0.60 2.41; H(l) 1.53 -1.93 3.46"}, "notes": ["Ni(acac)2* is bound differently on the clean face (Ni to 2 Al and 2 Ni; O to 1 Al (×2)), so the two faces' values are of unlike states."], "run_times": ["a search for a fragment's layers with the learned potential PET-MAD (238 atoms): 16,288 s on 16 vCPUs (Intel Xeon).", "anneals by molecular dynamics, and relaxations with a learned potential, and not DFT (168 atoms): 111 s on one shared H100.", "relaxations with a learned potential, and not DFT, 2 runs (168 to 197 atoms): 2 to 3 s each on one shared H100.", "rev-vdW-DF2 relaxation of a slab in our DFT code, 8 runs (168 to 197 atoms): 403 to 2,042 s each on 16 vCPUs (AMD EPYC, Intel Xeon).", "rev-vdW-DF2 single point on a slab in our DFT code, with a search for lower electronic states, 5 runs (168 to 197 atoms): 101 to 836 s each on 16 vCPUs (AMD EPYC, Intel Xeon).", "a search for a fragment's poses with the learned potential PET-MAD (141 atoms): 1,424 s on 16 vCPUs (AMD EPYC).", "a search for a fragment's poses among spectators with the learned potential PET-MAD (197 atoms): 4,286 s on 16 vCPUs (Intel Xeon).", "r²SCAN+rVV10 single point on a slab in our DFT code, with a search for lower electronic states, 4 runs (168 to 197 atoms): 371 to 663 s each on 16 vCPUs (AMD EPYC, Intel Xeon).", "optB88-vdW single point on a slab in our DFT code, with a search for lower electronic states, 4 runs (168 to 197 atoms): 145 to 254 s each on 16 vCPUs (AMD EPYC, Intel Xeon).", "RPBE single point on a slab in our DFT code, with a search for lower electronic states, 4 runs (168 to 197 atoms): 120 to 144 s each on 16 vCPUs (AMD EPYC, Intel Xeon).", "rev-vdW-DF2 single point on a slab in our DFT code, with a search for lower electronic states, 3 runs (168 to 197 atoms): 931 to 1,719 s each on 32 vCPUs (Intel Xeon).", "rev-vdW-DF2 force constants of an adsorbate by finite differences in our DFT code, 5 runs (197 atoms): 813 to 2,815 s each on 16 vCPUs (AMD EPYC, Intel Xeon).", "rev-vdW-DF2 relaxation with a molecule's height held in our DFT code, with the learned potential PET-MAD choosing the steps, 2 runs (197 atoms): 1,364 to 1,686 s each on 16 vCPUs (Intel Xeon).", "a run of our DFT code that needed more memory, 2 runs (168 to 197 atoms): 302 to 402 s each on 16 vCPUs (AMD EPYC)."]}